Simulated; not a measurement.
{"formula": "Sc5Ge4", "space_group": "Pnma", "property": "core-level shift in X-ray photoemission", "of": {"line": "Sc 2p", "reference": "scandium, in space group 194"}, "method": {"name": "r²SCAN without spin–orbit coupling, with a core electron lifted to the Fermi level on one atom in a supercell of 72 atoms, and the valence electrons relaxed (ΔSCF). Our own script subtracts the reference crystal's result", "program": "VASP 6.6.1", "known_error": "In our tests on 43 lines of metals it missed the measured shifts by 0.3 eV on average, and Pd's and Pt's in intermetallics were about 0.6 too high."}, "notes": ["The sites of Sc are numbered as the structure lists them, and a value without a site is the mean over its atoms.", "A positive shift is a higher binding energy than the reference's. The initial-state part is from the level's depth in the ground state, and the screening part is positive where the hole is screened less well than in the reference. Satellites, vibrations and surfaces are left out.", "The level's depth is from the crystal's own cell, and the screening part from two runs of the supercell with the same settings, with the hole and without. There the hole's atom is a species of its own, and the others may have softer PAW files.", "The reference was calculated at its measured structure."], "structure": {"cell": {"a": 7.162, "b": 13.773, "c": 7.228}, "sites": [["Sc", "4c", 0.2128, 0.25, 0.0025], ["Sc", "8d", 0.0332, 0.1009, 0.6762], ["Sc", "8d", 0.1204, 0.6191, 0.8384], ["Ge", "4c", 0.08, 0.25, 0.3801], ["Ge", "4c", 0.3406, 0.25, 0.6412], ["Ge", "8d", 0.2199, 0.0434, 0.0312]], "relaxed_in": "r²SCAN", "starting_structure": "a calculated one from the Materials Project"}, "values": {"binding_energy_from_the_fermi_level_eV": 398.57, "binding_energy_shift_eV": 0.27, "initial_state_part_eV": 0.09, "screening_part_eV": 0.18, "binding_energy_from_the_fermi_level_by_site_eV": {"Sc1": 398.31, "Sc2": 398.85, "Sc3": 398.43}, "binding_energy_shift_by_site_eV": {"Sc1": 0.01, "Sc2": 0.55, "Sc3": 0.13}, "initial_state_part_by_site_eV": {"Sc1": -0.16, "Sc2": 0.45, "Sc3": -0.13}, "screening_part_by_site_eV": {"Sc1": 0.17, "Sc2": 0.1, "Sc3": 0.26}, "counted_from": "the Fermi level", "reference_counted_from": "the Fermi level"}, "ground_state": {"method": "r²SCAN", "program": "our DFT code", "energy_above_hull_meV_per_atom": 0, "magnetic_order": "none"}, "run_times": {"this_property": ["VASP, r²SCAN ground state with its core levels, 2 runs: 26 s (2 atoms, 5,200 k-points) and 42 min (36 atoms, 144 k-points) on 16 vCPUs (AMD EPYC).", "VASP, r²SCAN ΔSCF core-level binding energy from a ground state and a core-hole run, 4 runs: from 11 min (36 atoms, 48 k-points) to 42 min (72 atoms, 3×3×3 k-mesh) on 16 vCPUs, summing to 1.8 h.", "Together these used 40 vCPU-hours.", "Its runs, timed or not, include those on its reference."]}}